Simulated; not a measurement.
{"series": "PtSSe (S–Pt–Se from the bottom) on one layer, parallel, on a common lattice", "what_changes": "the lower layer", "about": "These values are gathered from the members' own records, and the series may have further members that aren't given here. A pair of members is compared in the methods that have both. The methods disagree on it if two put it in opposite orders, each by more than any stated margin, and it's otherwise too close to tell if one is within that margin. Signs are counted likewise. A percentage is null where the mean size is within the margin. Agreement between methods doesn't show that they're right.", "quantities": [{"quantity": "the size of the change in the potential's step between the two hollow stackings, in mV", "methods_and_checks": ["Plane-wave PAW DFT in VASP, for free-standing layers with static nuclei, each in its method's own structure. Any values in HSE06 or the RPA are instead single points on the r²SCAN+rVV10 structures. Each layer's type of structure is assumed, and it may never have been made in that form. r²SCAN+rVV10's steps are 10% off measured ones in bilayers and 20% in thicker stacks, for BN and dichalcogenides. It puts MoS₂'s above those of WS₂, MoSe₂ and WSe₂, where the one study of all four puts it lowest. Barriers, binding energies and gaps weren't checked against measurements, and the one wall's width that was is 51% too large. "], "members": [{"member": "GaS", "r²SCAN+rVV10": 106.2, "LDA": 177.8, "HSE06-D3(BJ)": 92.3}, {"member": "H-MoTe₂", "r²SCAN+rVV10": 174.7, "LDA": 261.5, "HSE06-D3(BJ)": 183.1}, {"member": "HfS₂", "r²SCAN+rVV10": 91.0, "LDA": 168.7, "HSE06-D3(BJ)": 91.7}, {"member": "PtSSe (S–Pt–Se from the bottom)", "r²SCAN+rVV10": 78.0, "LDA": 123.0, "HSE06-D3(BJ)": 70.7}, {"member": "PtSe₂", "r²SCAN+rVV10": 79.1, "LDA": 102.9, "HSE06-D3(BJ)": 68.2}, {"member": "PtS₂", "r²SCAN+rVV10": 14.7, "LDA": 22.8, "HSE06-D3(BJ)": 14.1}, {"member": "SnS₂", "r²SCAN+rVV10": 101.8, "LDA": 150.2, "HSE06-D3(BJ)": 92.9}, {"member": "ZrS₂", "r²SCAN+rVV10": 85.2, "LDA": 163.1, "HSE06-D3(BJ)": 90.5}], "agreement": {"margin": 1.0, "all methods": {"on_each_member's_sign": {"agree": 8, "disagree": 0}, "on_each_pair's_order": {"agree": 20, "disagree": 4, "too_close_to_tell": 4}}, "LDA against r²SCAN+rVV10": {"on_each_member's_sign": {"agree": 8, "disagree": 0}, "on_each_pair's_order": {"agree": 25, "disagree": 3}, "mean_difference": 54.9, "mean_absolute_difference_as_percent_of_the_mean_size": 60.1, "mean_absolute_difference_in_changes_between_members_as_percent_of_their_mean_size": 70.6}, "HSE06-D3(BJ) against r²SCAN+rVV10": {"on_each_member's_sign": {"agree": 8, "disagree": 0}, "on_each_pair's_order": {"agree": 25, "disagree": 1, "too_close_to_tell": 2}, "mean_difference": -3.4, "mean_absolute_difference_as_percent_of_the_mean_size": 7.7, "mean_absolute_difference_in_changes_between_members_as_percent_of_their_mean_size": 20.4}}}, {"quantity": "the barrier to sliding out of the lower hollow, in meV per cell"}, {"quantity": "the binding energy, in meV/Å²"}, {"quantity": "the spacing in the lower hollow, in Å", "methods_and_checks": ["Plane-wave PAW DFT in VASP, for free-standing layers with static nuclei, each in its method's own structure. Any values in HSE06 or the RPA are instead single points on the r²SCAN+rVV10 structures. Each layer's type of structure is assumed, and it may never have been made in that form. r²SCAN+rVV10's steps are 10% off measured ones in bilayers and 20% in thicker stacks, for BN and dichalcogenides. It puts MoS₂'s above those of WS₂, MoSe₂ and WSe₂, where the one study of all four puts it lowest. Barriers, binding energies and gaps weren't checked against measurements, and the one wall's width that was is 51% too large. "], "members": [{"member": "GaS", "r²SCAN+rVV10": 3.022, "LDA": 2.763}, {"member": "H-MoTe₂", "r²SCAN+rVV10": 3.096, "LDA": 2.782}, {"member": "HfS₂", "r²SCAN+rVV10": 2.918, "LDA": 2.636}, {"member": "PtSSe (Se–Pt–S from the bottom)", "r²SCAN+rVV10": 2.57, "LDA": 2.113}, {"member": "PtSSe (S–Pt–Se from the bottom)", "r²SCAN+rVV10": 2.804, "LDA": 2.264}, {"member": "PtSe₂", "r²SCAN+rVV10": 2.704, "LDA": 2.21}, {"member": "PtS₂", "r²SCAN+rVV10": 2.672, "LDA": 2.151}, {"member": "SnS₂", "r²SCAN+rVV10": 2.902, "LDA": 2.466}, {"member": "ZrS₂", "r²SCAN+rVV10": 2.874, "LDA": 2.583}], "agreement": {"margin": 0.005, "all methods": {"on_each_member's_sign": {"agree": 9, "disagree": 0}, "on_each_pair's_order": {"agree": 35, "disagree": 1}}, "LDA against r²SCAN+rVV10": {"on_each_member's_sign": {"agree": 9, "disagree": 0}, "on_each_pair's_order": {"agree": 35, "disagree": 1}, "mean_difference": -0.399, "mean_absolute_difference_as_percent_of_the_mean_size": 14.1, "mean_absolute_difference_in_changes_between_members_as_percent_of_their_mean_size": 64.9}}}, {"quantity": "the gap in the hollow that is lower in r²SCAN+rVV10, in eV", "methods_and_checks": ["Plane-wave PAW DFT in VASP, for free-standing layers with static nuclei, each in its method's own structure. Any values in HSE06 or the RPA are instead single points on the r²SCAN+rVV10 structures. Each layer's type of structure is assumed, and it may never have been made in that form. r²SCAN+rVV10's steps are 10% off measured ones in bilayers and 20% in thicker stacks, for BN and dichalcogenides. It puts MoS₂'s above those of WS₂, MoSe₂ and WSe₂, where the one study of all four puts it lowest. Barriers, binding energies and gaps weren't checked against measurements, and the one wall's width that was is 51% too large. "], "members": [{"member": "GaS", "r²SCAN+rVV10": 1.38, "LDA": 1.095, "HSE06": 1.887}, {"member": "H-MoTe₂", "r²SCAN+rVV10": 0.671, "LDA": 0.49, "HSE06": 0.966}, {"member": "HfS₂", "r²SCAN+rVV10": 1.129, "LDA": 0.504, "HSE06": 1.626}, {"member": "PtSSe (Se–Pt–S from the bottom)", "r²SCAN+rVV10": 0.716, "LDA": 0.247, "HSE06": 1.198}, {"member": "PtSSe (S–Pt–Se from the bottom)", "r²SCAN+rVV10": 0.868, "LDA": 0.241, "HSE06": 1.294}, {"member": "PtSe₂", "r²SCAN+rVV10": 0.66, "LDA": 0.181, "HSE06": 1.04}, {"member": "PtS₂", "r²SCAN+rVV10": 0.95, "LDA": 0.361, "HSE06": 1.468}, {"member": "SnS₂", "r²SCAN+rVV10": 1.133, "LDA": 0.558, "HSE06": 1.689}, {"member": "ZrS₂", "r²SCAN+rVV10": 0.947, "LDA": 0.392, "HSE06": 1.434}]}]}